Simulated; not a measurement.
{"formula": "Ti6CoNi", "space_group": "I4/mmm", "property": "relaxed structure and formation energy", "method": {"name": "r²SCAN", "program": "dft", "known_error": "On magnetic metals in our tests, it missed measured formation enthalpies by 0.08 eV per atom and volumes by 2% on average. Its competing phases and elements may have used any of our builds. Put on one zero, their energies agreed within 0.13 meV per atom in nine of ten, but about one magnetic run in fifty ended in another state."}, "notes": ["A learned potential took the relaxation's first steps, and DFT finished it. No distortion of lower symmetry was looked for, except any that an order of spins or orbitals brings, so the crystal may be unstable against one.", "The hull is built from a list of measured and predicted phases of these elements, in the same method. Most of those were relaxed by a learned potential and then loosely by DFT, which in a few left the potential's cell as it was.", "In our tests the cohesive energies of 22 transition metals missed by 0.4 eV per atom on average, and a compound carries its elements' errors in proportion.", "The states at the Fermi level are averaged over about 0.1 eV.", "A label such as Ti1 counts that element's sites, in the structure's order.", "The formation energy is relative to ω-Ti (lower in r²SCAN than its usual form), ferromagnetic fcc Co (lower in r²SCAN than its usual form) and ferromagnetic fcc Ni.", "Our list of phases has no other structure of this formula, so none was compared.", "r²SCAN puts the magnetic metals Cr, Fe and Co too low in energy beside many of their compounds, so one that has been made can seem unstable, most of all where that element is among its competing phases. In our tests, the formation energies of CoSb, Co₂P, Zr₂Co, HfCo₂, FeGe, FeSi and Cr₃Si lay about 0.1 to 0.2 eV per atom above measured ones, but those of Pt's alloys with Cr or Fe (CrPt₃, FePt, FePt₃ and Fe₃Pt) lay about as far below.", "r²SCAN can give a metal moments that are too large, or that the real one lacks, and can choose the wrong order."], "values": {"formation_energy_eV_per_atom": -0.165, "energy_above_hull_meV_per_atom": 42, "cohesive_energy_eV_per_atom": 4.85, "band_gap_eV": 0.0, "states_at_fermi_level_per_eV_per_atom": 0.85, "unenhanced_sommerfeld_coefficient_mJ_per_K2_per_mol_of_atoms": 2.01, "density_g_per_cm3": 5.53, "volume_Å3_per_atom": 15.19, "magnetic_order": "antiferromagnetic", "kind_of_order_is_decided_in_this_method": true, "net_moment_μB_per_formula_unit": 0.0, "dimensions_of_bonding": 3, "is_polar": false, "nearest_neighbours_Å": {"Ti–Co": 2.59, "Ti–Ni": 2.59, "Ti–Ti": 2.84}, "neighbours": {"Ti1": "12 Ti (4 at 2.84, 4 at 2.85 and 4 at 2.98 Å)", "Ti2": "2 Co at 2.59 Å, 2 Ni at 2.59 Å and 9 Ti at 2.84 to 3.03 Å", "Co": "8 Ti at 2.59 Å and 4 Ni at 2.98 Å", "Ni": "8 Ti at 2.59 Å and 4 Co at 2.98 Å"}, "lowest_mixture_of_other_formulas": [{"formula": "Ti2Ni", "space_group": "Fd-3m", "share_of_atoms": 0.375, "formation_energy_eV_per_atom": -0.28, "structure_is_from": "the Materials Project"}, {"formula": "Ti", "share_of_atoms": 0.375}, {"formula": "TiCo", "space_group": "Pm-3m", "share_of_atoms": 0.25, "formation_energy_eV_per_atom": -0.408, "structure_is_from": "the Materials Project"}], "energy_above_that_mixture_meV_per_atom": 42}, "structure": {"cell": {"a": 4.211, "c": 13.707}, "sites": [["Ti", "4e", 0, 0, 0.2495], ["Ti", "8g", 0, 0.5, 0.1106], ["Co", "2a", 0, 0, 0], ["Ni", "2b", 0, 0, 0.5]], "relaxed_in": "r²SCAN", "before_relaxation": {"source": "a calculated one from the Alexandria database", "space_group": "I4/mmm", "cell": {"a": 4.252, "c": 13.424}, "sites": [["Ti", "4e", 0, 0, 0.2497], ["Ti", "8g", 0, 0.5, 0.1113], ["Co", "2a", 0, 0, 0], ["Ni", "2b", 0, 0, 0.5]]}}, "notes_on_the_results": {"notes": ["The relaxed crystal is itself among the listed phases, one from Alexandria."]}, "run_times": {"relaxation_and_ground_state": ["The learned potential PET-OMat, first guess at the structure, which DFT may not use (8 atoms): 7 s on 4 vCPUs (AMD EPYC).", "r²SCAN single point, 8 runs: from 8 s (8 atoms, 72 k-points, spin-polarised) to 40 s (8 atoms, 784 k-points, spin-polarised) on 4 vCPUs (AMD EPYC), summing to 2.8 min.", "r²SCAN single point, 5 runs (spin-polarised): from 17 s (16 atoms, 200 k-points, light settings) to 57 s (32 atoms, 144 k-points, light settings) on 16 vCPUs (AMD EPYC), summing to 2.5 min.", "r²SCAN relaxation (8 atoms, 400 k-points, spin-polarised, 6 steps): 16 s on 16 vCPUs (AMD EPYC).", "r²SCAN single point (8 atoms, 400 k-points, spin-polarised, light settings): 48 s on 4 vCPUs (AMD EPYC).", "r²SCAN single point with band energies (16 atoms, 392 k-points, bands at 111 k-points, spin-polarised): 36 s on 16 vCPUs (AMD EPYC).", "Together these used 69 vCPU-minutes."]}}